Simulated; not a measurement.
{"formula": "Si", "space_group": "P6_3/mmc", "property": "point defect", "of": {"defect": "Ge on Si's site"}, "method": {"name": "DD-RSH-CAM supercell at one k-point, with the atoms held where r²SCAN left them after a search in PBEsol, and corrected for its size", "program": "VASP 6.6.1, with our DFT code for the band gap and the permittivities, and pydefect 0.10.1 for the correction", "known_error": "This sort of defect wasn't checked systematically, but donors' levels deeper than 0.1 eV were 0.4 eV from measured ones on average, and anion vacancies' 0.2 eV."}, "notes": ["Charges from +2 to −2 were calculated, in a supercell of 48 atoms whose images lie 9.9 Å apart. There, at one mean-value k-point, away from Γ, VASP relaxed 13 defect structures with PBEsol, and then, with r²SCAN, the best at each charge that the defect held. A relaxation stops, often at its first step in the second functional, once it is predicted to gain under 4 meV more in the first or 8 meV in the second, and that gain is counted. One that runs out of steps may have up to 50 meV left. The size correction (after Kumagai and Oba) uses a static permittivity of 11.4 to 12.3 by axis.", "Only the nearest neighbours are listed, so longer bonds may be left out."], "caution": "The crystal's structure or ground state is in some doubt; see the notes after the results.", "values": {"host_band_gap_eV": 0.91, "stable_charges": [0], "transition_levels": []}, "structure": {"cell": {"a": 3.833, "c": 6.341}, "sites": [["Si", "4f", "1/3", "2/3", 0.0631]], "relaxed_in": "r²SCAN", "starting_structure": "a calculated one from the Materials Project"}, "ground_state": {"method": "r²SCAN", "program": "our DFT code", "energy_above_hull_meV_per_atom": 13, "magnetic_order": "none"}, "notes_on_the_results": {"notes": ["VASP then ran DD-RSH-CAM on one of the defect's structures and on the perfect cell, with the atoms held. Those are the states that were stable in r²SCAN or might become so, and the hybrid hasn't tested any other charge. The valence-band top is the perfect cell's highest level, moved by r²SCAN's step from its k-point to the true top, and the gap of 0.9 eV is DD-RSH-CAM's by our DFT code. DD-RSH-CAM's share of exact exchange falls from 100% at short range to 8% at long range, which is the inverse of the crystal's electronic permittivity, and is half way between at 0.4 Å.", "The defect is neutral at every Fermi level, with no level found in the gap. No positive state was found to be stable in the gap. No negative state was found to be stable in the gap.", "Counting from the valence-band top, the study from r²SCAN's energies, in HSE06's gap of 1.0 eV, has no level in the gap.", "At a charge of 0, it has 4 Si at 2.40 Å, where Si had 4 Si at 2.36 Å.", "The remaining notes are on the crystal's structure and ground state.", "Another structure of this formula, a measured one (COD 4104917) in space group Fd-3m, lies 13 meV per atom below the crystal.", "At its size, the gap in r²SCAN is typically 20 to 40% too narrow, by our tests, and can be under half the real one."]}, "run_times": {"this_property": ["Our DFT code, r²SCAN DFPT permittivity and Born charges with their ground state (4 atoms, 320 k-points, 1,568-point k-mesh for the density and further k-points of its own for the field's response): 56 s on 4 vCPUs (AMD EPYC).", "Our DFT code, RPA@r²SCAN dielectric matrix at one q-point with its ground state (4 atoms, 2×2×2 k-mesh, 724 empty bands, 150 eV screening cutoff): 6 s on 4 vCPUs (AMD EPYC).", "Our DFT code, DD-RSH-CAM single point (4 atoms, 245 k-points): 8 s on 16 vCPUs (AMD EPYC).", "Our DFT code, DD-RSH-CAM's screened stand-in single point with band energies (4 atoms, 245 k-points, bands at 2 k-points): 14 s on 16 vCPUs (AMD EPYC).", "Our DFT code, r²SCAN single point (4 atoms, 144 k-points): 10 s on 4 vCPUs (Intel Xeon).", "Our DFT code, HSE06 single point with band energies (4 atoms, 245 k-points, bands at 2 k-points): 12 s on 16 vCPUs (AMD EPYC).", "Our DFT code, r²SCAN single point with band energies (4 atoms, 320 k-points, bands at 4 k-points): 13 s on 4 vCPUs (Intel Xeon).", "Our DFT code, r²SCAN DFPT Γ-point phonons, permittivity and Born charges with their ground state (4 atoms, 320 k-points, 1,568-point k-mesh for the density and further k-points of its own for the field's response): 2.9 min on 4 vCPUs (Intel Xeon).", "pydefect, finite-size charge corrections, 12 runs: 1 to 2 s each on 4 vCPUs (AMD EPYC), summing to 15 s.", "Its runs, timed or not, include those on the perfect crystal, and the semilocal search for the defect's structures."]}}